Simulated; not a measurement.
{"formula": "HfO2", "space_group": "P2_1/c", "property": "the gap and the moments in a hybrid functional", "method": {"name": "a hybrid functional, starting from the crystal as relaxed in r²SCAN", "program": "dft", "settings": {"hybrid": "PBE0"}, "run_in": "PBE0", "as_run": ["The DFT code calculated the crystal as relaxed in r²SCAN, with no atom moved, in PBE0, which has 25% exact exchange at every range, with the rest of exchange and correlation from PBE."], "in_general": "Bands and any moments are made self-consistent in the hybrid from the ground state's magnetic order, with atoms held and without spin–orbit coupling. The less a crystal screens, the more exact exchange it needs. In our tests against 125 nonmagnetic solids' measured gaps, HSE06 was mostly nearer where PBE0 gave under 5 eV, which averaged 0.5 too wide. PBE0 was nearer above. Beyond 6.5 eV both fell short. The DFT code gives the levels and the moments, and our own scripts find the band edges among them."}, "notes": ["The DFT code calculated the crystal as relaxed in r²SCAN, with no atom moved, in PBE0, which has 25% exact exchange at every range, with the rest of exchange and correlation from PBE."], "values": {"band_gap_by_PBE0_in_eV": 6.45}, "structure": {"cell": {"a": 5.114, "b": 5.181, "c": 5.296, "beta": 99.49}, "sites": [["Hf", "4e", 0.2238, 0.0419, 0.2919], ["O", "4e", 0.0521, 0.7424, 0.5214], ["O", "4e", 0.4302, 0.1665, 0.6558]], "relaxed_in": "r²SCAN", "starting_structure": "a measured one from the Crystallography Open Database"}, "notes_on_the_results": {"notes": ["Band gap (PBE0): 6.45 eV, indirect, from Γ to the zone-boundary point k = (0.5, 0, 0). The least direct gap is 6.52 eV, at a point near k = (0.45, 0, 0.13). r²SCAN's own gap is 4.59 eV, and its least direct gap is 4.66 eV. Here k is in the reciprocal axes of the conventional cell."]}, "run_times": {"this_calculation": ["PBE0 single point with band energies (12 atoms, 40 k-points, bands at 5 k-points): 31 s on 16 vCPUs (AMD EPYC)."]}}